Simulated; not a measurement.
{"formula": "LiScP2O7", "space_group": "P2_1", "property": "refractive index and optical absorption", "method": {"name": "r²SCAN by independent particles, moved to HSE06's gap, without excitons, local fields, phonons or spin–orbit coupling", "program": "dft", "known_error": "In our tests on 54 crystals with direct gaps over 1.2 eV, it missed the refractive index measured below the gap by 3% on average, while Abbe numbers were about a quarter too high, and absorption near the edge was often only half the measured."}, "notes": ["The onsets share the error of HSE06's gap. In our tests on 19 crystals other than halides to which it gave over 6 eV, HSE06 missed the measured gap, mostly an edge of absorption, by 0.65 eV on average, and was usually too narrow.", "Coordinates of k are in the reciprocal axes of the conventional cell.", "The remaining notes are on the crystal's structure and ground state.", "The gap in r²SCAN is typically 20 to 30% too narrow, by our tests."], "values": {"refractive_index_at_long_wavelengths": 1.6, "electronic_permittivity": 2.57, "refractive_index_at_589_nm": 1.62, "refractive_index_at_589_nm_by_polarisation": {"nearly perpendicular to the ab plane": 1.6, "at 7° from a": 1.62, "along b": 1.62}, "birefringence_at_long_wavelengths": 0.022, "birefringence_at_589_nm": 0.023, "abbe_number": 66, "onset_of_direct_absorption_at_1_per_μm_eV": 7.22, "onset_above_band_gap_eV": 0.17, "onset_of_direct_absorption_at_10_per_μm_eV": 7.31, "direct_absorption_at_589_nm_per_μm": 0, "efficiency_of_an_ideal_solar_cell_0.5_μm_thick_by_direct_absorption_percent": 0.0}, "structure": {"cell": {"a": 4.942, "b": 8.392, "c": 7.066, "beta": 109.56}, "sites": [["Li", "2a", 0.1831, 0, 0.1604], ["Sc", "2a", 0.2142, 0.3543, 0.2321], ["P", "2a", 0.2086, 0.0684, 0.5782], ["P", "2a", 0.4044, 0.676, 0.0325], ["O", "2a", 0.0523, 0.5301, 0.3657], ["O", "2a", 0.1377, 0.1522, 0.3765], ["O", "2a", 0.2025, 0.8185, 0.992], ["O", "2a", 0.2419, 0.5192, 0.0145], ["O", "2a", 0.3988, 0.1974, 0.7364], ["O", "2a", 0.3914, 0.9221, 0.5838], ["O", "2a", 0.3966, 0.1762, 0.0912]], "relaxed_in": "r²SCAN", "starting_structure": "a measured one from the Crystallography Open Database"}, "ground_state": {"method": "r²SCAN", "program": "dft", "energy_above_hull_meV_per_atom": 0, "magnetic_order": "none"}, "notes_on_the_results": {"notes": ["Every transition is moved up by 1.52 eV, which makes the least direct gap 7.18 eV, as in HSE06. The band gap in HSE06 is 7.05 eV, and without phonons nothing is absorbed between the two.", "The transition across r²SCAN's least direct gap, at a point near k = (0.35, 0, 0.09), is weak: its Kane energy 2|p|²/m is 0.01 eV, as a mean over polarisations. The first transition at that point whose mean Kane energy is 1 eV or more lies 2.51 eV higher.", "The polarisations' onsets lie close together: their spread, from where one reaches 1 per μm to where all do, is 0.04 eV.", "Up to 14 eV, the mean ε₂, smoothed, has peaks of 1.6 at 7.8 eV, 2.2 at 10.4 eV and 3.1 at 12.8 eV."]}, "run_times": {"this_property": ["HSE06 single point with band energies (22 atoms, 24 k-points, bands at 7 k-points): 26 s on 16 vCPUs (AMD EPYC).", "r²SCAN single point with independent-particle optics, 2 runs (22 atoms, 60 k-points): 36 s (1 k-point for the optics, 54 empty bands) and 6.2 min (76 empty bands) on 4 vCPUs (AMD EPYC).", "Together these used 34 vCPU-minutes."]}}